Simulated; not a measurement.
{"formula": "Sb4As2Se3", "space_group": "C2/m", "property": "Seebeck coefficient against doping and temperature", "of": {"carriers": "holes"}, "method": {"name": "Boltzmann equation at a constant relaxation time, on r²SCAN's bands with spin–orbit coupling and without rVV10", "program": "The DFT code and BoltzTraP2 26.3.1", "known_error": "In our tests on six undoped semimetals at 300 K, it had the wrong sign in four, and missed the measured coefficients by 9 to 177 μV/K. In later tests with the DFT code on ScAs and WSi₂, whose bands overlap by over 1 eV, it had the right signs, and missed their small coefficients by up to 7 μV/K. In our tests on 18 doped crystals with gaps under 1 eV in r²SCAN, it missed 76 measured coefficients by 24 μV/K in the median, and nine in ten by under 100."}, "notes": ["BoltzTraP2 interpolated the bands from 777 k-points that symmetry leaves distinct, and misses further points near the edges by about 22 meV.", "Each mass is that of one parabolic band with as many holes and the same conductivity or Seebeck coefficient. Those are of the holes alone, and count the undoped crystal's own among them.", "The values without an axis are for grains of all orientations side by side. In so low a symmetry the axes are the conductivity's principal ones, which are found anew at each doping and temperature.", "While one sign of carrier conducts, the coefficient depends on how the relaxation time changes with energy, and not on its length. The second set of values has scattering in proportion to the density of states, which in doped crystals missed measurements by more, nearly always falling short, and sometimes had the wrong sign. Among undoped semimetals it had the measured sign in CoSi, NbP, NbAs, TaAs and ScAs, but on r²SCAN's bands not in Fe₂VAl.", "Doping only moves the Fermi level in the static crystal's bands, which is crude at 10²¹ per cm³. Phonon drag and polarons are left out, and whether the crystal can be so doped or so heated isn't calculated."], "caution": "Some of these results are doubtful; see the notes after them.", "structure": {"cell": {"a": 14.017, "b": 3.977, "c": 10.52, "beta": 121.88}, "sites": [["Sb", "4i", 0.184, 0, 0.32], ["Sb", "4i", 0.3969, 0, 0.1053], ["As", "4i", 0.4042, 0, 0.5988], ["Se", "2a", 0, 0, 0], ["Se", "4i", 0.1896, 0, 0.8053]], "relaxed_in": "r²SCAN+rVV10", "starting_structure": "a calculated one from the Alexandria database"}, "values": {"seebeck_coefficient_microvolt_per_K": null}, "ground_state": {"method": "r²SCAN+rVV10", "program": "dft", "energy_above_hull_meV_per_atom": 76, "magnetic_order": "none"}, "notes_on_the_results": {"notes": ["The interpolation misses further points near the edges by about 22 meV, which is more than our check allows. So the figures are only a guide, and aren't counted as this crystal's values.", "The undoped crystal's own electrons and holes change the coefficient by 10 μV/K or more up to 10²⁰ per cm³ at 300 K, up to 10²⁰ at 600 K and up to 10²¹ at 900 K, and the second set's often at heavier doping and lower temperature too. Those values, of which some even have their sign reversed, hang on the overlap, and on giving electrons and holes the same relaxation time. r²SCAN can close a real gap.", "The bands have an overlap of 0.07 eV, against a gap or overlap of under 0.05 eV without spin–orbit coupling. A narrow gap or an overlap can change much with the method, and these results with it.", "Within 0.3 eV of their top, the valence bands have maxima at a point near k = (0.65, 0, −0.68) (2 valleys), at a point near k = (0.79, 0, −0.37) (2 valleys, 0.11 eV lower), at Γ (one valley, 0.27 eV lower) and at a point near k = (0, 0.06, 0.5) (2 valleys, 0.28 eV lower). Here k is in the reciprocal axes of the conventional cell. Valleys with a barrier of under 15 meV between them count as one.", "If the real crystal has a gap, even HSE06 may leave it too narrow or closed, since the structure was relaxed without one, which can move the bonds that set it.", "The undoped values hang on the overlap, and the coefficient above all on the assumption that electrons and holes have the same relaxation time.", "The highest power factor is sought among the dopings of 10¹⁷ to 10²¹ per cm³ that give the coefficient the carriers' own sign, and leave the Fermi level within 0.5 eV of the overlap. At 900 K it is still rising at one of those limits. At 300, 600 and 900 K its coefficient is under 100 μV/K in size, so the carriers' own conduction of heat would leave a poor thermoelectric.", "The remaining notes are on the crystal's structure and ground state.", "The crystal's relaxation moved far from the starting structure.", "The ground state's bands, in r²SCAN+rVV10, touch or overlap only slightly, and that functional can close a real gap."]}, "run_times": {"this_property": ["r²SCAN single point, 2 runs (9 atoms): 7 s (48 k-points) and 19 s (160 k-points) on 4 vCPUs.", "r²SCAN single point (9 atoms, 400 k-points): 10 s on 16 vCPUs (Intel Xeon).", "r²SCAN single point with band energies (9 atoms, 200 k-points, bands at 241 k-points): 10 s on 16 vCPUs (AMD EPYC).", "r²SCAN single point with band energies, 2 runs (9 atoms, 200 k-points): 23 s (bands at 33 k-points) and 31 s (bands at 65 k-points) on 4 vCPUs (Intel Xeon 6975P-C).", "r²SCAN+SOC single point with band energies, 4 runs (9 atoms, 225 k-points): from 34 s (bands at 51 k-points) to 96 s (bands at 262 k-points) on 16 vCPUs (AMD EPYC), summing to 5.0 min.", "BoltzTraP2, band interpolation and Boltzmann transport (9 atoms, 8 bands, 777 irreducible k-points): 33 s on 4 vCPUs (AMD EPYC).", "BoltzTraP2, band interpolation and search for valleys (9 atoms, 8 bands, 777 irreducible k-points): 28 s on 4 vCPUs (AMD EPYC).", "Together these used 94 vCPU-minutes."]}}